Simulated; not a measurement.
{"formula": "Sc6NiRu", "space_group": "I4/mmm", "property": "a calculation that gave no result", "of": {"calculation": "magnetocrystalline anisotropy", "settings": {"functional": "r2SCAN", "self-consistent": false}}, "method": {"name": "magnetocrystalline anisotropy, for the crystal as relaxed in r²SCAN", "program": "dft"}, "notes": ["The remaining notes are on the crystal's structure and ground state.", "r²SCAN can give a metal moments that are too large, or that the real one lacks, and can choose the wrong order."], "structure": {"cell": {"a": 4.579, "c": 15.759}, "sites": [["Sc", "4e", 0, 0, 0.2515], ["Sc", "8g", 0, 0.5, 0.0975], ["Ni", "2a", 0, 0, 0], ["Ru", "2b", 0, 0, 0.5]], "relaxed_in": "r²SCAN", "starting_structure": "a calculated one from the Alexandria database"}, "ground_state": {"method": "r²SCAN", "program": "dft", "energy_above_hull_meV_per_atom": 63, "magnetic_order": "ferromagnetic"}, "notes_on_the_results": {"notes": ["The anisotropy is not settled, since the spins' response to spin–orbit coupling could not be solved."]}, "run_times": {"this_calculation": ["r²SCAN single point with force-theorem magnetic anisotropy, stopped by an error (8 atoms, 243 k-points, spin-polarised): 40 s on 16 vCPUs (Intel Xeon)."]}}